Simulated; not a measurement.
{"formula": "V2Co3Ga2", "space_group": "R-3m", "property": "optical response and colour of a metal", "method": {"name": "r²SCAN", "program": "dft", "known_error": "In our tests on 21 metals, its reflectance near 633 nm missed the measured one by 4 percentage points in the median, but by 19 to 28 in copper, TiN and AuAl₂, and in an earlier test by 38 in VN."}, "notes": ["The spectrum is that of independent particles, without local fields or spin–orbit coupling. The free electrons' damping isn't calculated, but taken as 0.1 eV. The transitions between bands are smeared by 0.1 eV, and their lifetimes, which would smooth peaks and dips, are left out.", "A reflectance is a flat surface's at normal incidence, and the colour is that of its mirror reflection in daylight. They and ε are means over polarisations. The film is free-standing and has that mean ε, and the sunlight is AM1.5G. The sphere is far smaller than the wavelength, and a value for a range is a mean over photon energy.", "These are the figures of the magnetic order that is given, and can change much with that order. The plasma energy and colour can be far off if the moments are false.", "The lowest plasmon is taken as the first energy at which ε₁ rises through zero with an ε₂ under 2, or under 5 if that zero is sharp. The strongest peak of energy loss can lie far higher. Over 8 eV ε₁ often grazes zero, so the plasmon can be many eV wide, and another zero could have counted. Its energy hasn't been tested against measurement.", "The remaining notes are on the crystal's structure and ground state.", "r²SCAN puts the magnetic metals Cr, Fe and Co too low in energy beside many of their compounds, so one that has been made can seem unstable, most of all where that element is among its competing phases.", "r²SCAN can give a metal moments that are too large, or that the real one lacks, and can choose the wrong order."], "values": {"unscreened_plasma_energy_of_free_electrons_eV": 3.09, "least_unscreened_plasma_energy_over_polarisations_eV": 2.85, "polarisation_of_plasmon_and_onset": "along c", "lowest_plasmon_eV": 15.65, "interband_onset_eV": null, "reflectance_percent": {"450 nm": 61, "550 nm": 57, "633 nm": 53, "650 nm": 53}, "permittivity_at_633_nm": {"ε1": 22, "ε2": 25}, "interband_ε2": {"0.5 eV": 22, "0.75 eV": 22, "1 eV": 22, "1.25 eV": 24, "1.5 eV": 22, "2 eV": 27, "3 eV": 28, "5 eV": 11}, "colour_CIELAB": {"L*": 80, "a*": -1, "b*": -4, "C*": 4}, "sunlight_absorbed_by_an_opaque_piece_percent": 45, "daylight_through_a_10_nm_film_percent": 12, "width_of_hyperbolic_range_eV": 0.0, "absorption_of_a_small_sphere_in_water_um2_per_um3": {"400 to 700 nm": 7.0, "700 to 1350 nm": 3.1}, "mean_interband_ε2_from_800_to_2500_nm": 23}, "structure": {"cell": {"a": 4.02, "c": 19.165}, "sites": [["V", "6c", 0, 0, 0.3827], ["Co", "3a", 0, 0, 0], ["Co", "6c", 0, 0, 0.2609], ["Ga", "6c", 0, 0, 0.1302]], "relaxed_in": "r²SCAN", "starting_structure": "a calculated one from the Alexandria database"}, "ground_state": {"method": "r²SCAN", "program": "dft", "energy_above_hull_meV_per_atom": 128, "magnetic_order": "ferrimagnetic"}, "notes_on_the_results": {"notes": ["The free electrons' plasma energy is 3.09 eV (2.9 across c and 3.5 along c). The plasmon is given for light polarised along c, where the crystal conducts best. That polarisation's ε₁ first rises through zero at 0.60 eV, but with an ε₂ of 24 that is too damped to count as a plasmon. The lowest zero that is sharp, or has little loss, is the plasmon at 15.65 eV.", "Up to 8 eV, the mean ε₂ of the transitions between bands has a local peak of 36 at 2.5 eV. For light polarised along c, the ε₂ of the transitions between bands is already over 1 at 0.3 eV, the lowest energy that is looked at, so no onset is given. A clear window, in which it stays under 1 just above the plasmon, is looked for only where the plasmon lies under 5 eV.", "The absorption of a small sphere of it in water has no strong, clear peak between 0.5 and 5 eV, but rises to 48 μm² per μm³ by 5 eV. The sphere's plasmon needs ε₁ near −3.5 and a small ε₂.", "From 2.64 eV to 3.03 eV, ε₁ is negative for one polarisation and positive for another, and that is the widest of several such stretches. But to count as hyperbolic it has to be larger in size than ε₂ in both, and no such range is 0.05 eV wide. Within that stretch it comes nearest at 2.76 eV, where ε is −3.3 + 31i across c and 5.8 + 30i along c."]}, "run_times": {"this_property": ["r²SCAN single point with independent-particle optics (7 atoms, 1,350 k-points, 107 bands, k·p interpolation between the k-points, spin-polarised): 1.9 min on 16 vCPUs (Intel Xeon)."]}}